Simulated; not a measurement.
{"formula": "RbPO3", "space_group": "Pnma", "property": "infrared spectrum", "method": {"name": "r²SCAN, from the harmonic vibrations at Γ and the Born charges", "program": "dft", "known_error": "In our tests of r²SCAN on 200 measured infrared and Raman lines of 41 crystals, half of the frequencies were within 1.6% and nine in ten within 7%, soft ones worst, but no intensity was compared with a measurement."}, "notes": ["By symmetry, the optical modes are 9Ag + 6B1g + 9B2g + 6B3g, seen in Raman spectra alone; 8B1u + 5B2u + 8B3u, seen in infrared spectra alone; and 6Au, seen in neither.", "Only a few kinds of bond are examined in naming a mode's motion, so it may also stretch others.", "The lines are at their harmonic, transverse frequencies, and a negative one is imaginary. Stability away from Γ wasn't calculated. Intensities are areas, averaged over directions and for a mole of the formula as it's written. A relative one has the largest as 100, and is null where symmetry forbids the line. Brackets give the direction of the field that is absorbed. Only the main shares of the kinetic energy are given.", "The remaining notes are on the crystal's structure and ground state.", "A real form can lie above another if it is made at high pressure or temperature. DFT can also misrank two forms, as r²SCAN puts rutile above anatase, and hcp Co above bcc.", "The gap in r²SCAN is typically 20 to 30% too narrow, by our tests."], "caution": "Some of these results are doubtful; see the notes after them.", "structure": {"cell": {"a": 4.524, "b": 6.114, "c": 12.796}, "sites": [["Rb", "4c", 0.2228, 0.25, 0.0948], ["P", "4c", 0.3286, 0.25, 0.8248], ["O", "4c", 0.1718, 0.25, 0.7115], ["O", "8d", 0.229, 0.54, 0.3798]], "relaxed_in": "r²SCAN", "starting_structure": "a calculated one from the Materials Project"}, "values": {"infrared_active_lines": 21, "strongest_line_cm-1": null, "as_calculated_for_the_unstable_structure": {"strongest_line_cm-1": 1254, "its_intensity_km_per_mol": 600, "total_intensity_km_per_mol": 2614, "highest_polar_longitudinal_frequency_cm-1": 1316, "lines": [{"frequency_cm-1": -44, "symmetry": "B2u (∥ b)", "relative_intensity": 0, "raman_active": false, "kinetic_energy": "O 95%"}, {"frequency_cm-1": -13, "symmetry": "Au", "relative_intensity": null, "raman_active": false, "kinetic_energy": "Rb 51%, O 41%"}, {"frequency_cm-1": 10, "symmetry": "B1g", "relative_intensity": null, "raman_active": true, "kinetic_energy": "O 85%"}, {"frequency_cm-1": 35, "symmetry": "Ag", "relative_intensity": null, "raman_active": true, "kinetic_energy": "Rb 52%, O 29%, P 20%"}, {"frequency_cm-1": 42, "symmetry": "B1g", "relative_intensity": null, "raman_active": true, "kinetic_energy": "Rb 45%, O 43%"}, {"frequency_cm-1": 47, "symmetry": "B3g", "relative_intensity": null, "raman_active": true, "kinetic_energy": "Rb 49%, O 42%"}, {"frequency_cm-1": 59, "symmetry": "B2g", "relative_intensity": null, "raman_active": true, "kinetic_energy": "Rb 71%, O 16%"}, {"frequency_cm-1": 74, "symmetry": "B1u (∥ c)", "relative_intensity": 0, "raman_active": false, "kinetic_energy": "Rb 96%"}, {"frequency_cm-1": 77, "symmetry": "Ag", "relative_intensity": null, "raman_active": true, "kinetic_energy": "Rb 99%"}, {"frequency_cm-1": 79, "symmetry": "B3u (∥ a)", "relative_intensity": 0, "raman_active": false, "kinetic_energy": "Rb 93%"}, {"frequency_cm-1": 81, "symmetry": "B2g", "relative_intensity": null, "raman_active": true, "kinetic_energy": "Rb 92%"}, {"frequency_cm-1": 89, "symmetry": "B1u (∥ c)", "relative_intensity": 6, "raman_active": false, "kinetic_energy": "Rb 51%, O 32%, P 17%"}, {"frequency_cm-1": 92, "symmetry": "B2g", "relative_intensity": null, "raman_active": true, "kinetic_energy": "O 39%, Rb 36%, P 25%"}, {"frequency_cm-1": 101, "symmetry": "Au", "relative_intensity": null, "raman_active": false, "kinetic_energy": "O 55%, Rb 41%"}, {"frequency_cm-1": 108, "symmetry": "B3g", "relative_intensity": null, "raman_active": true, "kinetic_energy": "O 49%, Rb 47%"}, {"frequency_cm-1": 112, "symmetry": "Ag", "relative_intensity": null, "raman_active": true, "kinetic_energy": "Rb 48%, O 29%, P 22%"}, {"frequency_cm-1": 112, "symmetry": "B2u (∥ b)", "relative_intensity": 8, "raman_active": false, "kinetic_energy": "Rb 45%, O 38%, P 17%"}, {"frequency_cm-1": 113, "symmetry": "B3u (∥ a)", "relative_intensity": 4, "raman_active": false, "kinetic_energy": "Rb 50%, O 28%, P 22%"}, {"frequency_cm-1": 114, "symmetry": "B1g", "relative_intensity": null, "raman_active": true, "kinetic_energy": "Rb 52%, O 35%"}, {"frequency_cm-1": 130, "symmetry": "Au", "relative_intensity": null, "raman_active": false, "kinetic_energy": "O 88%"}, {"frequency_cm-1": 133, "symmetry": "B3g", "relative_intensity": null, "raman_active": true, "kinetic_energy": "O 93%"}, {"frequency_cm-1": 210, "symmetry": "Ag", "relative_intensity": null, "raman_active": true, "kinetic_energy": "O 84%, P 16%"}, {"frequency_cm-1": 219, "symmetry": "B3u (∥ a)", "relative_intensity": 2, "raman_active": false, "kinetic_energy": "O 80%, P 16%"}, {"frequency_cm-1": 280, "symmetry": "B1u (∥ c)", "relative_intensity": 0, "raman_active": false, "kinetic_energy": "O 85%"}, {"frequency_cm-1": 281, "symmetry": "B2u (∥ b)", "relative_intensity": 0, "raman_active": false, "kinetic_energy": "O 100%"}, {"frequency_cm-1": 282, "symmetry": "B2g", "relative_intensity": null, "raman_active": true, "kinetic_energy": "O 86%"}, {"frequency_cm-1": 285, "symmetry": "B1g", "relative_intensity": null, "raman_active": true, "kinetic_energy": "O 100%"}, {"frequency_cm-1": 391, "symmetry": "Au", "relative_intensity": null, "raman_active": false, "kinetic_energy": "O 84%, P 16%"}, {"frequency_cm-1": 392, "symmetry": "B3g", "relative_intensity": null, "raman_active": true, "kinetic_energy": "O 83%, P 17%"}, {"frequency_cm-1": 400, "symmetry": "Ag", "relative_intensity": null, "raman_active": true, "kinetic_energy": "O 88%"}, {"frequency_cm-1": 403, "symmetry": "B3u (∥ a)", "relative_intensity": 14, "raman_active": false, "kinetic_energy": "O 86%"}, {"frequency_cm-1": 420, "symmetry": "Au", "relative_intensity": null, "raman_active": false, "kinetic_energy": "O 78%, P 21%"}, {"frequency_cm-1": 421, "symmetry": "B3g", "relative_intensity": null, "raman_active": true, "kinetic_energy": "O 79%, P 21%"}, {"frequency_cm-1": 446, "symmetry": "B1u (∥ c)", "relative_intensity": 11, "raman_active": false, "kinetic_energy": "O 87%"}, {"frequency_cm-1": 454, "symmetry": "B2g", "relative_intensity": null, "raman_active": true, "kinetic_energy": "O 92%"}, {"frequency_cm-1": 509, "symmetry": "Ag", "relative_intensity": null, "raman_active": true, "kinetic_energy": "O 56%, P 44%"}, {"frequency_cm-1": 511, "symmetry": "B3u (∥ a)", "relative_intensity": 61, "raman_active": false, "kinetic_energy": "O 58%, P 42%"}, {"frequency_cm-1": 533, "symmetry": "B2u (∥ b)", "relative_intensity": 7, "raman_active": false, "kinetic_energy": "O 83%, P 16%"}, {"frequency_cm-1": 533, "symmetry": "B1g", "relative_intensity": null, "raman_active": true, "kinetic_energy": "O 84%, P 16%"}, {"frequency_cm-1": 588, "symmetry": "B1u (∥ c)", "relative_intensity": 7, "raman_active": false, "kinetic_energy": "O 61%, P 39%"}, {"frequency_cm-1": 594, "symmetry": "B2g", "relative_intensity": null, "raman_active": true, "kinetic_energy": "O 60%, P 40%"}, {"frequency_cm-1": 627, "symmetry": "Ag", "relative_intensity": null, "raman_active": true, "kinetic_energy": "O 53%, P 47%"}, {"frequency_cm-1": 631, "symmetry": "B3u (∥ a)", "relative_intensity": 8, "raman_active": false, "kinetic_energy": "O 53%, P 47%"}, {"frequency_cm-1": 748, "symmetry": "B1u (∥ c)", "relative_intensity": 7, "raman_active": false, "kinetic_energy": "P 64%, O 36%", "motion": "stretches P–O"}, {"frequency_cm-1": 753, "symmetry": "B2g", "relative_intensity": null, "raman_active": true, "kinetic_energy": "P 60%, O 40%", "motion": "stretches P–O"}, {"frequency_cm-1": 862, "symmetry": "Ag", "relative_intensity": null, "raman_active": true, "kinetic_energy": "O 90%", "motion": "stretches P–O"}, {"frequency_cm-1": 862, "symmetry": "B3u (∥ a)", "relative_intensity": 87, "raman_active": false, "kinetic_energy": "O 90%", "motion": "stretches P–O"}, {"frequency_cm-1": 1007, "symmetry": "B1u (∥ c)", "relative_intensity": 35, "raman_active": false, "kinetic_energy": "O 93%", "motion": "stretches P–O"}, {"frequency_cm-1": 1022, "symmetry": "B2g", "relative_intensity": null, "raman_active": true, "kinetic_energy": "O 99%", "motion": "stretches P–O"}, {"frequency_cm-1": 1082, "symmetry": "B1u (∥ c)", "relative_intensity": 71, "raman_active": false, "kinetic_energy": "O 74%, P 26%", "motion": "stretches P–O"}, {"frequency_cm-1": 1145, "symmetry": "B2g", "relative_intensity": null, "raman_active": true, "kinetic_energy": "O 64%, P 36%", "motion": "stretches P–O"}, {"frequency_cm-1": 1147, "symmetry": "Ag", "relative_intensity": null, "raman_active": true, "kinetic_energy": "O 70%, P 30%", "motion": "stretches P–O"}, {"frequency_cm-1": 1148, "symmetry": "B3u (∥ a)", "relative_intensity": 5, "raman_active": false, "kinetic_energy": "O 70%, P 30%", "motion": "stretches P–O"}, {"frequency_cm-1": 1246, "symmetry": "Au", "relative_intensity": null, "raman_active": false, "kinetic_energy": "O 54%, P 46%", "motion": "stretches P–O"}, {"frequency_cm-1": 1254, "symmetry": "B3g", "relative_intensity": null, "raman_active": true, "kinetic_energy": "O 54%, P 46%", "motion": "stretches P–O"}, {"frequency_cm-1": 1254, "symmetry": "B2u (∥ b)", "relative_intensity": 100, "raman_active": false, "kinetic_energy": "O 54%, P 46%", "motion": "stretches P–O"}, {"frequency_cm-1": 1263, "symmetry": "B1g", "relative_intensity": null, "raman_active": true, "kinetic_energy": "O 54%, P 46%", "motion": "stretches P–O"}]}}, "ground_state": {"method": "r²SCAN", "program": "dft", "energy_above_hull_meV_per_atom": 12, "magnetic_order": "none"}, "notes_on_the_results": {"notes": ["The second strongest line, at 862 cm⁻¹, is 87% as strong as the strongest, so a small error could make them change places. No line or strength counts as a value, since the structure is unstable.", "The Born charges, as means over directions and each element's atoms, are 1.23 for Rb, 3.29 for P and −1.51 for O. A line's dipole needn't follow from the mean Born charges, since their principal values run from −3.25 to −0.85 for O.", "An imaginary frequency means that in r²SCAN the crystal would distort along that vibration. Moving the atoms along the vibration at 44i cm⁻¹ would lower the space group to Pna2_1.", "The remaining notes are on the crystal's structure and ground state.", "The crystal lies 12 meV per atom above another structure of this formula, a measured one (COD 2310557) in space group P2_1/c."]}, "run_times": {"this_property": ["r²SCAN DFPT Γ-point phonons, permittivity and Born charges with their ground state (20 atoms, 24 k-points, further k-points of its own for the field's response): 43 s on 16 vCPUs (Intel Xeon)."]}}